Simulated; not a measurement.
{"formula": "Co2AuSe4", "space_group": "Fd-3m", "property": "band gap", "method": {"name": "HSE06, without phonons or spin–orbit coupling, but for the values that name the coupling", "program": "dft", "known_error": "In our tests HSE06 closed several narrow gaps, of up to 0.3 eV, and an optical one of 0.75 eV. A zero can also be false where the real crystal has a lower symmetry."}, "notes": ["The calculation keeps the crystal's symmetry, so it could miss a gap that needs orbitals or charges to order, or atoms to pair."], "values": {"band_gap_eV": 0.0, "band_gap_with_spin_orbit_eV": 0.0}, "structure": {"origin_choice": 2, "cell": {"a": 10.189}, "sites": [["Au", "8a", 0.125, 0.125, 0.125], ["Co", "16d", 0.5, 0.5, 0.5], ["Se", "32e", 0.2672, 0.2672, 0.2672]], "relaxed_in": "r²SCAN", "starting_structure": "a guess, made by putting other elements into a structure that a learned potential had relaxed, and scaling its cell"}, "ground_state": {"method": "r²SCAN", "program": "dft", "energy_above_hull_meV_per_atom": 22, "band_gap_eV": 0.0, "band_gap_with_spin_orbit_eV": 0.0, "magnetic_order": "none"}, "notes_on_the_results": {"notes": ["When HSE06 is made self-consistent with spin–orbit coupling, there is still no gap."]}, "run_times": {"this_property": ["HSE06 single point with band energies (14 atoms, 4×4×4 k-mesh, bands at 1 k-point): 45 s on 16 vCPUs (Intel Xeon).", "HSE06 single point (14 atoms, 4×4×4 k-mesh): 23 s on 16 vCPUs (Intel Xeon).", "r²SCAN+SOC single point with band energies (14 atoms, 5×5×5 k-mesh, with a search for the band edges over many further k-points): 12 s on 16 vCPUs (Intel Xeon).", "HSE06+SOC single point with band energies (14 atoms, 4×4×4 k-mesh, bands at 1 k-point): 6.7 min on 32 vCPUs (Intel Xeon).", "Together these used 3.9 vCPU-hours."]}}